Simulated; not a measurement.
{"formula": "LaMnRhGe2", "space_group": "I-4m2", "property": "relaxed structure and formation energy", "method": {"name": "r²SCAN", "program": "dft", "known_error": "On magnetic metals in our tests, it missed measured formation enthalpies by 0.08 eV per atom and volumes by 2% on average. Its competing phases and elements may have used any of our builds. Put on one zero, their energies agreed within 0.13 meV per atom in nine of ten, but about one magnetic run in fifty ended in another state."}, "notes": ["A learned potential took the relaxation's first steps, and DFT finished it. No distortion of lower symmetry was looked for, except any that an order of spins or orbitals brings, so the crystal may be unstable against one.", "The hull is built from a list of measured and predicted phases of these elements, in the same method. Most of those were relaxed by a learned potential and then loosely by DFT, which in a few left the potential's cell as it was.", "In our tests the cohesive energies of 22 transition metals missed by 0.4 eV per atom on average, and a compound carries its elements' errors in proportion.", "The states at the Fermi level are averaged over about 0.1 eV.", "The formation energy is relative to double hcp La, antiferromagnetic δ-Mn (lower in r²SCAN than its usual form), fcc Rh and diamond Ge.", "Our list of phases has no other structure of this formula, so none was compared.", "r²SCAN can give a metal moments that are too large, or that the real one lacks, and can choose the wrong order."], "caution": "Some of these results are doubtful; see the notes after them.", "structure": {"cell": {"a": 4.167, "c": 10.905}, "sites": [["La", "2a", 0, 0, 0], ["Mn", "2c", 0, 0.5, 0.25], ["Rh", "2d", 0, 0.5, 0.75], ["Ge", "4e", 0, 0, 0.3793]], "relaxed_in": "r²SCAN", "before_relaxation": {"source": "a calculated one from the Open Quantum Materials Database", "space_group": "I-4m2", "cell": {"a": 4.176, "c": 10.802}, "sites": [["La", "2a", 0, 0, 0], ["Mn", "2c", 0, 0.5, 0.25], ["Rh", "2d", 0, 0.5, 0.75], ["Ge", "4e", 0, 0, 0.3775]]}}, "values": {"formation_energy_eV_per_atom": -0.813, "energy_above_hull_meV_per_atom": 0, "cohesive_energy_eV_per_atom": 4.88, "band_gap_eV": 0.0, "states_at_fermi_level_per_eV_per_atom": 0.43, "unenhanced_sommerfeld_coefficient_mJ_per_K2_per_mol_of_atoms": 1.02, "density_g_per_cm3": 7.75, "volume_Å3_per_atom": 18.93, "magnetic_order": "antiferromagnetic", "kind_of_order_is_decided_in_this_method": true, "net_moment_μB_per_formula_unit": 0.0, "dimensions_of_bonding": 3, "is_polar": false, "nearest_neighbours_Å": {"Mn–Ge": 2.52, "Rh–Ge": 2.52, "La–Ge": 3.23}, "neighbours": {"La": "8 Ge at 3.23 Å, 4 Mn at 3.43 Å and 4 Rh at 3.43 Å", "Mn": "4 Ge at 2.52 Å, 4 Rh at 2.95 Å and 4 La at 3.43 Å", "Rh": "4 Ge at 2.52 Å, 4 Mn at 2.95 Å and 4 La at 3.43 Å", "Ge": "2 Mn at 2.52 Å, 2 Rh at 2.52 Å, 1 Ge at 2.63 Å and 4 La at 3.23 Å"}, "lowest_mixture_of_other_formulas": [{"formula": "LaMn2Ge2", "space_group": "I4/mmm", "share_of_atoms": 0.5, "formation_energy_eV_per_atom": -0.653, "structure_is_from": "the Materials Project"}, {"formula": "LaRh2Ge2", "space_group": "I4/mmm", "share_of_atoms": 0.5, "formation_energy_eV_per_atom": -0.967, "structure_is_from": "the Materials Project"}], "energy_above_that_mixture_meV_per_atom": -3}, "notes_on_the_results": {"notes": ["In its magnetic order, a distortion shifts atoms by up to 0.01 Å, which is averaged out in the structure that is given."]}, "run_times": {"relaxation_and_ground_state": ["The learned potential PET-OMat, first guess at the structure, which DFT may not use (5 atoms): 13 s on 4 vCPUs (AMD EPYC).", "r²SCAN single point, 7 runs (spin-polarised): from 9 s (5 atoms, 128 k-points) to 25 s (5 atoms, 864 k-points) on 4 vCPUs (AMD EPYC), summing to 2.0 min.", "r²SCAN single point, 3 runs (10 atoms, spin-polarised): from 16 s (288 k-points, light settings) to 23 s (480 k-points) on 16 vCPUs (AMD EPYC), summing to 57 s.", "r²SCAN relaxation (5 atoms, 400 k-points, spin-polarised, 5 steps): 27 s on 4 vCPUs (AMD EPYC).", "r²SCAN relaxation (10 atoms, 240 k-points, spin-polarised, 5 steps): 26 s on 16 vCPUs (AMD EPYC).", "r²SCAN single point with band energies (10 atoms, 480 k-points, bands at 314 k-points, spin-polarised): 67 s on 16 vCPUs (AMD EPYC).", "Together these used 51 vCPU-minutes."]}}